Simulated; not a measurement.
{"formula": "Cu2ZnSiSe4", "space_group": "Pmn2_1", "property": "point defect", "of": {"defect": "Si on Zn's site"}, "method": {"name": "HSE06 supercell at one k-point, with the atoms relaxed from where r²SCAN left them after a search in PBEsol, and corrected for its size, with r²SCAN's changes of energy in a larger supercell of 160 atoms", "program": "VASP 6.6.1, with our DFT code for the band gap and the permittivities, and pydefect 0.10.1 for the correction", "known_error": "This sort of defect wasn't checked systematically, but donors' levels deeper than 0.1 eV were 0.3 eV from measured ones on average, and anion vacancies' 0.5 eV; those tests had no larger supercell and no relaxation in the hybrid."}, "notes": ["Charges from +2 to 0 were calculated, in a supercell of 64 atoms whose images lie 12.1 Å apart. There, at one mean-value k-point, away from Γ, VASP relaxed 13 defect structures with PBEsol, and then, with r²SCAN, the best at each charge that the defect held. A relaxation stops, often at its first step in the second functional, once it is predicted to gain under 4 meV more in the first or 8 meV in the second, and that gain is counted. One that runs out of steps may have up to 50 meV left. The size correction (after Kumagai and Oba) uses a static permittivity of 9.5 to 10.4 by axis.", "Only the nearest neighbours are listed, so longer bonds may be left out.", "The remaining notes are on the crystal's structure and ground state.", "r²SCAN puts Cu's and Ag's filled d levels too high, so such a compound's gap is typically 0.6 to 1.1 eV too narrow, and can close."], "caution": "Some of these results are doubtful; see the notes after them.", "values": {"host_band_gap_eV": 1.75, "stable_charges": [2, 1, 0], "further_charges_may_be_stable": true, "transition_levels": [{"charges": "+2/+1", "above_valence_band_eV": 0.54, "below_conduction_band_eV": 1.2}, {"charges": "+1/0", "above_valence_band_eV": 0.71, "below_conduction_band_eV": 1.04}], "capture_of_a_carrier": {"charge_before": 1, "captures": "electron", "zero_phonon_line_eV": 1.04, "relaxation_energy_eV": 0.34, "mean_phonon_energy_meV": null, "huang_rhys_factor": null, "classical_barrier_to_nonradiative_capture_eV": null, "emission_peak_if_radiative_eV": 0.69, "emission_width_at_300_K_eV": 0.33}}, "structure": {"cell": {"a": 7.738, "b": 6.772, "c": 6.452}, "sites": [["Cu", "4b", 0.2478, 0.1732, 0], ["Zn", "2a", 0, 0.3484, 0.4898], ["Si", "2a", 0, 0.6687, 0.9899], ["Se", "2a", 0, 0.3493, 0.8726], ["Se", "2a", 0, 0.6813, 0.3471], ["Se", "4b", 0.2399, 0.8369, 0.8703]], "relaxed_in": "r²SCAN", "starting_structure": "a calculated one from the Materials Project"}, "ground_state": {"method": "r²SCAN", "program": "our DFT code", "energy_above_hull_meV_per_atom": 4, "magnetic_order": "none"}, "notes_on_the_results": {"notes": ["VASP then relaxed the perfect cell and three of the defect's structures in HSE06, on the same lattice. The perfect cell's atoms moved by up to 0.02 Å, which gained 0.09 eV, and the defect's structures were given the same moves beforehand. The valence-band top is the perfect cell's highest level, moved by r²SCAN's step from its k-point to the true top. The gap of 1.75 eV is HSE06's by our DFT code on r²SCAN's structure, plus the 0.07 eV by which relaxing widened it at the cell's k-point.", "With r²SCAN, VASP also relaxed the states that are stable or nearly so in a larger supercell, of 160 atoms whose images lie 15.5 Å apart, and corrected them likewise. That changed their energies by 0.00 eV at +2, +0.06 eV at +1 and +0.04 eV at 0. HSE06 wasn't run in that cell, and its energies at those charges are given the same changes.", "As the Fermi level rises through the gap, the defect's charge goes from +2 to +1, then 0. (+2/+1) lies 0.54 eV above the valence-band top and 1.20 eV below the conduction-band bottom. (+1/0) lies 0.71 eV above the valence-band top and 1.04 eV below the conduction-band bottom. No negative state was found to be stable in the gap.", "Counting from the valence-band top, the study from r²SCAN's energies, in HSE06's gap of 1.68 eV on r²SCAN's structure, has (+2/+1) at 0.54 eV; (+1/0) at 0.72 eV.", "At a charge of +2, it has 4 Se at 2.30 to 2.36 Å, where Zn had 4 Se at 2.43 to 2.49 Å. At a charge of +1, with one unpaired electron and 62% of the atoms' spin on one Si and two Se, it has 4 Se at 2.36 to 2.46 Å, where Zn had 4 Se at 2.43 to 2.49 Å. At a charge of 0, it has 3 Se at 2.47 to 2.50 Å, 1 Cu at 2.54 Å and 1 Si at 2.79 Å, where Zn had 4 Se at 2.43 to 2.49 Å (of which 1 Se is now 4.08 Å away), and lies 1.7 Å off the site.", "The defect's own relaxation in HSE06 gained 0.02 eV at +2, 0.03 eV at +1 and 0.03 eV at 0.", "At a charge of +1 the defect can capture an electron from the conduction-band bottom, which frees 1.04 eV. The atoms then rearrange, by 10.0 amu^½ Å in mass-weighted distance, and give 0.34 eV to phonons, so the emission peaks at 0.69 eV. Of that relaxation, 0.04 eV is the correction for the cell's size, mostly for the ions' polarisation beyond it. The motion and its forces are only those within the cell. An atom moves by 1.5 Å or more, so that distance is too long if a like site lies nearer. By the forces that set off that motion, the phonons' mean energy is 31 meV, and so the Huang–Rhys factor is 11. That makes the band 0.24 eV wide at half its height in the cold, and 0.33 eV at 300 K. The two states' parabolas cross 0.35 eV up, which is the classical barrier to capture without light. Any error in HSE06's gap passes into these energies. One pair of parabolas doesn't describe so long a move, so the phonons' energy, the Huang–Rhys factor and the barrier can't be trusted. In our one test, HSE06 put the emission of C in GaN 0.6 eV too low.", "No run was made at a negative charge, since the search stops where PBEsol shows no level of the defect's own for more electrons, so such a state isn't ruled out.", "The charge +1 is stable by only 0.08 eV, which is within this method's error, so it may not be stable at all.", "Another form of this crystal is 4 meV per atom lower, so this one may be unstable to a distortion that this supercell can't hold."]}, "run_times": {"this_property": ["Our DFT code, r²SCAN single point (16 atoms, 36 k-points): 20 s on 4 vCPUs (AMD EPYC).", "Our DFT code, HSE06 single point with band energies (16 atoms, 54 k-points, bands at 3 k-points): 4.3 min on 16 vCPUs (AMD EPYC).", "Our DFT code, r²SCAN single point with band energies (16 atoms, 54 k-points, bands at 4 k-points): 31 s on 4 vCPUs (Intel Xeon).", "Our DFT code, r²SCAN DFPT Γ-point phonons, permittivity and Born charges with their ground state (16 atoms, 72 k-points, further k-points of its own for the field's response): 24 min on 4 vCPUs (Intel Xeon Platinum 8259CL).", "pydefect, finite-size charge corrections, 13 runs: 2 to 3 s each on 4 vCPUs, summing to 27 s.", "Its runs, timed or not, include those on the perfect crystal, and the semilocal search for the defect's structures."]}}